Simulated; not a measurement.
{"material": "amorphous Sb₁₉Ge₁₈Se₄₅Te₁₈", "nominal_atomic_percent": {"Ge": 18.0, "Sb": 19.0, "Se": 45.0, "Te": 18.0}, "how_its_cells_were_made": "A learned potential (a NEP) cooled 6 melts of about 100 atoms (starting temperature 1200 K) at 0.7 K/ps, under 0.3 GPa, and another, PET-MAD, annealed them. VASP, in r²SCAN+rVV10 without spin, then relaxed each glass's atoms and volume at 0 K. The melts were cooled under a load, which was chosen to bring six trial glasses near their measured densities. So fast a quench leaves more disorder than a real glass has, and the composition may really crystallise or unmix.", "cell": "Number 6 of 6. One cell's values scatter about the glass's.", "atoms_in_the_cell": {"Ge": 18, "Sb": 20, "Se": 46, "Te": 18}, "structure": {"method": "A learned potential's quench, last relaxed in r²SCAN+rVV10 by our DFT code.", "cubic_cell_side_angstrom": 14.763, "positions_angstrom": {"Ge": [[13.21, 13.81, 5.89], [1.25, 12.7, 7.86], [13.39, 14.07, 2.29], [8.53, 10.93, 7.5], [1.09, 5.98, 9.16], [12.04, 6.02, 8.68], [1.21, 8.57, 8.41], [12.28, 9.82, 2.45], [10.1, 8.46, 14.37], [13.7, 11.72, 3.02], [1.61, 6.37, 5.42], [1.84, 12.79, 1.05], [3.97, 7.82, 10.51], [10.99, 14.2, 1.8], [11.38, 1.45, 13.6], [7.51, 13.0, 10.46], [10.44, 8.55, 7.72], [10.33, 3.65, 6.22]], "Sb": [[4.9, 9.65, 3.45], [3.39, 7.62, 14.44], [4.41, 5.05, 3.14], [3.87, 0.72, 11.69], [12.76, 8.74, 11.19], [0.41, 4.65, 2.1], [8.29, 11.8, 13.81], [5.63, 4.88, 11.44], [13.23, 11.9, 13.72], [6.98, 4.39, 5.86], [9.05, 14.35, 4.92], [3.15, 3.21, 14.64], [9.48, 4.09, 11.45], [10.22, 3.26, 2.23], [1.56, 3.11, 6.59], [2.51, 14.44, 4.69], [1.58, 11.4, 11.62], [11.96, 13.36, 10.3], [4.93, 13.08, 7.72], [11.59, 6.72, 3.24]], "Se": [[10.95, 13.86, 14.16], [3.31, 5.05, 6.49], [13.48, 7.88, 1.84], [11.7, 7.27, 13.07], [10.87, 10.9, 7.95], [14.04, 0.5, 4.2], [13.64, 5.96, 10.44], [14.53, 13.32, 11.85], [10.37, 12.54, 3.39], [12.4, 7.49, 6.85], [3.61, 13.46, 2.56], [1.96, 6.66, 3.06], [8.33, 8.72, 6.65], [14.59, 14.61, 7.67], [2.14, 2.69, 2.31], [3.41, 9.5, 8.94], [10.96, 10.48, 0.57], [10.17, 7.17, 9.65], [0.93, 10.83, 2.06], [0.94, 5.06, 14.46], [3.99, 9.75, 1.03], [7.34, 10.81, 9.54], [2.83, 13.52, 9.38], [10.88, 9.05, 4.18], [2.96, 12.41, 13.77], [4.78, 8.79, 12.52], [9.5, 14.26, 10.81], [11.8, 3.74, 8.13], [0.19, 14.47, 0.57], [5.62, 6.55, 9.42], [1.3, 8.62, 5.95], [6.34, 14.66, 9.24], [7.51, 12.52, 6.09], [9.27, 5.68, 5.67], [14.54, 4.89, 5.85], [7.34, 3.41, 10.1], [8.08, 9.21, 13.39], [9.13, 0.92, 1.97], [2.17, 6.51, 11.3], [6.25, 12.57, 12.42], [11.43, 11.18, 11.91], [9.32, 2.64, 13.62], [13.55, 11.52, 5.38], [11.6, 2.75, 4.43], [1.82, 1.83, 12.84], [2.38, 12.08, 5.85]], "Te": [[10.99, 14.49, 7.0], [1.24, 3.0, 9.49], [4.98, 0.45, 5.85], [12.5, 1.36, 11.29], [9.55, 6.53, 1.27], [14.52, 10.82, 8.87], [6.86, 12.33, 1.42], [5.44, 7.19, 4.78], [7.57, 10.07, 2.8], [8.4, 2.12, 7.01], [6.12, 1.85, 12.96], [7.95, 5.95, 12.8], [6.77, 3.21, 3.36], [3.98, 2.65, 9.53], [12.66, 2.64, 0.79], [5.04, 1.01, 0.59], [5.43, 5.88, 0.64], [0.07, 9.39, 13.1]]}}, "density": {"method": "The volume that VASP's r²SCAN+rVV10 gave after the learned potential's quench.", "known_error": "It was about 4% under the measured density in 32 chalcogenide glasses and films.", "g_per_cm3": 4.99}, "thermal_conductivity": {"method": "Calculated by the harmonic theory of Allen and Feldman, in r²SCAN+rVV10 without spin, by our plane-wave PAW DFT code. That relaxed the cell's atoms again at its volume, to 0.003 eV/Å, and found its force constants by perturbation theory, at 300 eV and Γ. They were interpolated to 4×4×4 wavevectors, with the long-ranged forces of the Born charges. A mode's diffusivity sums its couplings to the others by the heat flux, and we gave that sum's delta function a Gaussian's standard deviation of 0.34 meV, which is four spacings of the lower half of the modes. The modes have Bose–Einstein statistics, and the structure is frozen at every temperature. Anharmonicity, the long free paths of sound waves, any electrons' heat and a film's interfaces are left out.", "known_error": "It usually reads low, and it failed its check on changes. For about 35 chalcogenide glasses and films at room temperature, it gave a median of about 0.75 of the measured value, and 0.6 to 1.15 for eight in ten. Most bulk selenides read about 0.7, as did Ge₂Sb₂Te₅, the best-measured film, while one laboratory's films and two Te-rich glasses mostly read high. It followed the changes among bulk Ge–Ga–Se glasses, but among like tellurides it did worse than assuming none. Other temperatures are unchecked, and many such glasses soften or crystallise below 600 K.", "cautions": ["Some of these results are doubtful; see the notes after them."], "at_300_k_w_per_m_k": 0.14, "along_x_y_and_z_at_300_k_w_per_m_k": [0.137, 0.132, 0.153], "by_temperature_w_per_m_k": {"100 K": 0.13, "150 K": 0.136, "200 K": 0.138, "250 K": 0.14, "300 K": 0.14, "400 K": 0.141, "500 K": 0.141, "600 K": 0.142}, "notes_on_the_results": {"cautions": ["In this cell, some interpolated modes away from Γ are imaginary, and are left out."]}}, "dielectric_response": {"method": "Perturbation theory in r²SCAN+rVV10 by our DFT code, on one shifted k-point, with the ions' part from the harmonic modes at Γ. One soft mode can dominate that part in a cell.", "known_error": "These weren't checked against measurements, and defect levels in a quenched cell's gap can inflate them. In 99 chalcogenide cells the electronic constant was a median 6% above that of a method in VASP, and the static one 9%. In this cell, the program warned that the k-points may be too few for this response.", "electronic_dielectric_constant": 10.4, "static_dielectric_constant": 20.3, "mean_born_charges_e": {"Ge": 2.41, "Sb": 2.81, "Se": -1.67, "Te": -1.27}}, "run_times": ["r²SCAN+rVV10 relaxation, perturbation theory with a field and Allen–Feldman sums in our DFT code (102 atoms): 2,635 s on 16 vCPUs (AMD EPYC)."]}